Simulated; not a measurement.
{"material": "amorphous Al₆₂Y₁₅Zr₁₃La₁₀ oxide", "family": "amorphous high-κ oxides", "design": {"base": "Al", "second": "La", "second_percent": 10, "third": "Y", "third_percent": 15, "fourth": "Zr", "fourth_percent": 13, "nitrogen": 0}, "nominal_atomic_percent": {"Al": 24.17, "La": 3.9, "O": 61.01, "Y": 5.85, "Zr": 5.07}, "method": "The learned potential PET-MAD-S 1.6 cooled 6 melts of about 100 atoms (starting temperature 2900 to 3600 K) at 64 to 78 K/ps, with its pressure corrected to DFT's, to 45% of their starting temperature, and then to 300 K in a few ps. r²SCAN+rVV10 then relaxed each glass's atoms and volume at 0 K. Springs kept the hot anions from pairing. So fast a quench leaves more disorder than a real glass has, and the composition may really crystallise or unmix. VASP then calculated the cells in r²SCAN+rVV10 at one k-point, without spin. A cell counts as relaxed if no force is over 0.15 eV/Å. A learned potential proposes how the ions follow a strain or a field, and directions in which it slides are pinned. That can leave one cell's modulus a fifth too high. The moduli are Voigt's averages, an upper bound. Neighbours are counted within 1.32 times the cation's usual distance to its three nearest anions, and their means are over the cations. The mean bond length averages each kind of bond's median. The formation energy is from the elements' crystals and molecules, whose runs had their own cutoff and k-meshes, with no correction. The electrons' responses are plain r²SCAN's. The spectrum is of independent electrons on a finer mesh, with the empty bands raised by HSE06's shift. Tauc's line is fitted where α is 30,000 to 200,000 per cm, and no gap is given where it ends well below the cells' lowest transitions. The index is at 633 nm, from ε∞ in a finite field, with that spectrum's dispersion.", "check_against_measurements": {"summary": "Against measurements on dense films and bulk glasses of oxides and oxynitrides, this method's mean error, and its root-mean-square error in a change, were: density 1% low and 5% (45 cases); Young's modulus 18% low and 21% (29 cases); index 1% high and 3% (34 cases); dielectric constant κ 3% low and 37% (76 cases); Tauc gap 13% low and 23% (31 cases, and 1 with no value). Over amorphous materials of all sorts, they were 1% high and 2% for 50 bond lengths, and 1% high and 13% for 53 coordination numbers. No formation energy or thermal conductivity was compared.", "properties": {"density": {"bar": "met", "least_change_taken_as_resolved": "12%"}, "Young's modulus": {"bar": "missed, with an error in a change of 21% (23% among films), against a bar of 11% and 64% for predicting no change", "least_change_taken_as_resolved": "26%"}, "refractive index": {"bar": "missed, with an error in a change of 4.1% among films, against a bar of 3.5% and 19% for predicting no change", "least_change_taken_as_resolved": "7%"}, "dielectric constant κ": {"bar": "missed, with an error in a change of 37% (45% among films), against a bar of 15% and 90% for predicting no change", "least_change_taken_as_resolved": "57%"}, "Tauc gap": {"bar": "missed, with an error in a change of 23%, against a bar of 9% and 39% for predicting no change", "least_change_taken_as_resolved": "26%"}, "mean bond length": {"bar": "missed, with an error in a change of 2.7% among films, against a bar of 2% and 22% for predicting no change", "least_change_taken_as_resolved": "4%"}, "mean coordination number": {"bar": "missed, with an error in a change of 13% (15% among films), against a bar of 10% and 69% for predicting no change", "least_change_taken_as_resolved": "17%"}}}, "density_g_per_cm3": {"mean": 4.144, "standard_error": 0.045, "cells": 6}, "youngs_modulus_gpa": {"mean": 114.312, "standard_error": 6.56, "cells": 6}, "refractive_index": {"mean": 1.82, "standard_error": 0.011, "cells": 4}, "static_dielectric_constant": {"mean": 12.988, "standard_error": 0.329, "cells": 4}, "tauc_gap_ev": {"mean": 5.889, "standard_error": 0.038, "cells": 4}, "mean_coordination": {"mean": 5.179, "standard_error": 0.065, "cells": 6}, "mean_bond_length_angstrom": {"mean": 2.045, "standard_error": 0.006, "cells": 6}, "formation_energy_ev_per_atom": {"mean": -3.447, "standard_error": 0.008, "cells": 6}, "reuss_lower_bound_on_youngs_modulus_gpa": 85.849, "neighbours": {"Al": {"O": {"number": 4.269, "median_distance_angstrom": 1.779}}, "La": {"O": {"number": 7.583, "median_distance_angstrom": 2.551}}, "O": {"Al": {"number": 1.691, "median_distance_angstrom": 1.779}, "La": {"number": 0.497, "median_distance_angstrom": 2.551}, "Y": {"number": 0.609, "median_distance_angstrom": 2.309}, "Zr": {"number": 0.514, "median_distance_angstrom": 2.118}}, "Y": {"O": {"number": 6.371, "median_distance_angstrom": 2.309}}, "Zr": {"O": {"number": 6.267, "median_distance_angstrom": 2.118}}}, "spectrum": {"note": "Near and below the gap it includes the defect states that so fast a quench leaves.", "photon_energy_ev": [4.9, 5.4, 5.9, 6.4, 6.9, 7.4, 7.9, 8.4, 8.9], "epsilon_2": [0.0, 0.001, 0.037, 0.27, 0.973, 1.793, 2.488, 2.976, 3.202]}, "notes_on_the_results": {"remarks": ["HSE06's highest filled and lowest empty levels at Γ, which may be a defect's, lie 5.51, 5.12, 5.42, 5.49 eV apart in the cells. It puts the six levels on each side of the gap 1.23 eV further apart, on average, than r²SCAN does.", "Tauc's line is fitted to the cells' mean r²SCAN spectrum of independent electrons, raised by that much, where α is 30,000 to 200,000 cm⁻¹. α first reaches 10,000 cm⁻¹ at 6.05 eV and 100,000 cm⁻¹ at 6.75 eV.", "The cells' own indices are 1.810, 1.818, 1.850, 1.803, and those cells' mean density is 4.122 g/cm³."]}, "run_times": ["melt and quench on the learned potential PET-MAD-S 1.6 (with VASP's single points, to correct its pressure), 6 runs (100 atoms): 6,760 to 9,175 s each on 4 vCPUs (AMD EPYC).", "r²SCAN+rVV10 relaxation in VASP, 6 runs (100 atoms): 379 to 1,746 s each on 16 vCPUs (AMD EPYC).", "r²SCAN response to a field in VASP, 4 runs (100 atoms): 1,462 to 3,194 s each on 16 vCPUs (AMD EPYC, Intel Xeon).", "r²SCAN+rVV10 force constants in VASP, 4 runs (100 atoms): 555 to 935 s each on 16 vCPUs (AMD EPYC, Intel Xeon).", "r²SCAN+rVV10 elastic constants in VASP, 6 runs (100 atoms): 834 to 1,711 s each on 16 vCPUs (AMD EPYC, Intel Xeon).", "HSE06 levels in VASP, 4 runs (100 atoms): 173 to 930 s each on 16 vCPUs (AMD EPYC, Intel Xeon).", "r²SCAN optical spectrum in VASP, 4 runs (100 atoms): 889 to 1,242 s each on 16 vCPUs (AMD EPYC)."]}